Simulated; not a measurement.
{"material": "Pt₇Cu on BAs(001)", "family": "metallic compounds on III–V and II–VI semiconductors", "design": {"semiconductor": "BAs", "face": "(001)", "contact": "Pt7Cu"}, "name": "Pt₇Cu on BAs(001)", "semiconductor": "BAs", "semiconductor_face": "(001)", "contact": "Pt7Cu", "contact_structure": "relaxed from COD 9017665", "contact_space_group": "Fm-3m", "spin": "none, so any magnetic order is left out", "terminating_element": null, "segregated_element": null, "method": "Periodic cells of alternating semiconductor and contact, each with two interfaces and its own orientation of the contact, which takes the strain. The learned potential PET-MAD chose each cell's endings and arrangement. Our DFT code then relaxed all but the semiconductor's middle in r²SCAN (PAW, 480 eV). A barrier joins r²SCAN's Fermi level to the bulk's HSE06 band edges through the electrostatic potential in that middle, with spin–orbit coupling in the valence edge. It and the interface energy are means of the cell's two interfaces. The interface energy is against the bulk semiconductor and the strained contact, whose strain energy is the learned potential's, at the chemical potentials given, which are in the middle of any range that is left free, and against the pure element for any added atoms. That with no reservoir has each cell at the potentials that favour it least, of those that the two crystals allow. A relaxation has settled once its forces are under 0.12 eV/Å and the next step promises under 0.03 eV, or once they are under 0.35 eV/Å and two steps have gained under 0.03 eV.", "check_against_measurements": {"summary": "This method failed its comparison with measurements on such contacts. Against 47 published barriers of cleanly laid contacts on III–V crystals, nearly all pure metals and two on an antimony-covered face, it was 0.30 eV off (root mean square), and 0.19 eV too low on average. The difference between two contacts on one crystal was 0.22 eV off, which is worse than the 0.17 eV of predicting none, though the difference between two semiconductors under one metal did beat that. These compounds, the ordered alloys and interface energies are unchecked. So these values are this method's, and aren't known to be a real contact's.", "properties": {}}, "notes": ["with one cell, the barrier is that of the arrangement found, and another search could give a different one", "arsenic's chemical potential is against its layers as r²SCAN relaxed them, which lie much further apart than in grey arsenic", "every interface is clean and at 0 K; the search lets the outer 3 to 4 Å of each crystal mix, which for a reactive metal can take up most or all of the contact, as that may be only 11 Å thick", "the search is short and can miss the lowest arrangement, and the barriers have no image lowering or band bending", "the k-mesh is shifted to leave out the zone's centre, so states at a band's very edge aren't sampled; a negative barrier means that the Fermi level lies in the band, and its size is rough", "VASP supplied the band edges' small steps from the k-mesh to the true extrema, and the spin–orbit shift"], "electron_barrier_eV": 1.29, "hole_barrier_eV": 0.47, "hse06_band_gap_eV": 1.76, "interface_energy_J_per_m2": 0.48, "interface_energy_with_no_reservoir_J_per_m2": 0.55, "values_are": "means over the cells", "cells_without_a_result": 0, "barrier_standard_error_eV": 0.14, "barrier_standard_error_is": "from the 0.14 eV by which such a contact's cells usually scatter", "chemical_potentials_against_the_elements_eV": {"B": -0.1, "As": -0.1, "Pt": -0.05, "Cu": -0.36}, "cells": [{"contact_face": "(100)", "contact_strains_percent": [-3.1, -3.1], "area_angstrom2": 57.3, "formula": "As50B48Cu6Pt49", "electron_barrier_eV": 1.29, "hole_barrier_eV": 0.47, "interface_energy_J_per_m2": 0.48, "k_mesh": [4, 4, 1], "largest_force_eV_per_angstrom": 0.045, "relaxation_settled": true, "thickest_mixed_layer_angstrom": 1.1, "contact_atoms": 55, "contact_atoms_over_3.6_angstrom_from_the_semiconductors": 30, "structure_from_the_learned_potential": {"lattice_angstrom": [[3.384, 6.769, 0.0], [-6.769, 3.384, 0.0], [-0.05, 0.669, 38.438]], "species": ["Pt", "Pt", "Pt", "Cu", "Pt", "Pt", "Pt", "Cu", "Pt", "Pt", "B", "B", "Pt", "Pt", "Pt", "Pt", "Pt", "Pt", "As", "As", "As", "As", "As", "B", "B", "B", "B", "B", "As", "As", "As", "As", "As", "B", "B", "B", "B", "B", "As", "As", "As", "As", "As", "B", "B", "B", "B", "B", "As", "As", "As", "As", "As", "B", "B", "B", "B", "B", "As", "As", "As", "As", "As", "B", "B", "B", "B", "B", "As", "As", "As", "As", "As", "B", "B", "B", "B", "B", "As", "As", "As", "As", "As", "B", "B", "B", "B", "B", "As", "As", "As", "As", "As", "B", "B", "B", "B", "B", "As", "As", "As", "As", "As", "B", "B", "B", "B", "B", "As", "As", "As", "As", "As", "Pt", "Pt", "Pt", "Pt", "Pt", "Pt", "Pt", "B", "Pt", "Cu", "Pt", "Pt", "Pt", "Pt", "Cu", "Pt", "Pt", "Pt", "Pt", "Pt", "Pt", "Pt", "Pt", "Pt", "Cu", "Cu", "Pt", "Pt", "Pt", "Pt", "Pt", "Pt", "Pt", "Pt", "Pt", "Pt", "Pt", "Pt", "Pt", "Pt"], "cartesian_positions_angstrom": [[-3.385, 8.459, -13.58], [-2.561, 5.91, -13.56], [-0.832, 0.855, -13.579], [0.0, 6.769, -13.475], [-4.248, 2.651, -13.496], [0.865, 4.109, -13.496], [-1.693, 3.382, -13.431], [-5.08, 5.071, -13.32], [-1.712, 7.786, -11.568], [1.721, 5.752, -11.577], [-0.731, 0.829, -11.549], [-2.64, 5.94, -11.53], [-2.578, 1.717, -11.302], [-0.796, 5.052, -11.298], [0.208, 2.631, -11.211], [-3.585, 4.139, -11.216], [-4.125, 6.847, -10.487], [-6.023, 3.31, -10.487], [0.058, 8.03, -9.01], [-0.052, 5.51, -9.007], [-3.454, 5.062, -8.944], [0.07, 1.706, -8.942], [-3.383, 8.463, -8.9], [-1.718, 5.137, -7.812], [-1.668, 1.633, -7.81], [-1.652, 8.403, -7.783], [1.654, 5.139, -7.782], [-5.077, 5.078, -7.723], [-1.692, 3.386, -6.662], [-5.059, 3.358, -6.589], [1.677, 3.414, -6.59], [-1.71, 6.763, -6.541], [1.711, 6.777, -6.539], [-0.0, 6.77, -5.362], [-3.367, 3.385, -5.407], [-3.407, 6.79, -5.369], [-6.746, 3.366, -5.368], [-0.017, 3.387, -5.408], [-3.38, 1.701, -4.188], [-3.387, 5.078, -4.196], [-3.384, 8.462, -4.171], [0.004, 1.694, -4.196], [-0.004, 5.071, -4.188], [1.692, 5.077, -2.992], [-1.692, 1.692, -2.992], [-1.692, 5.077, -2.992], [-1.692, 8.461, -2.992], [-5.077, 5.077, -2.992], [1.692, 6.769, -1.795], [-1.692, 3.384, -1.795], [-1.692, 6.769, -1.795], [-5.077, 3.384, -1.795], [1.692, 3.384, -1.795], [-3.384, 6.769, -0.598], [-6.769, 3.384, -0.598], [0.0, 3.384, -0.598], [0.0, 6.769, -0.598], [-3.384, 3.384, -0.598], [-3.384, 8.461, 0.598], [0.0, 1.692, 0.598], [0.0, 5.077, 0.598], [-3.384, 1.692, 0.598], [-3.384, 5.077, 0.598], [-1.692, 5.077, 1.795], [-1.692, 8.461, 1.795], [-5.077, 5.077, 1.795], [1.692, 5.077, 1.795], [-1.692, 1.692, 1.795], [-1.692, 6.769, 2.992], [-5.077, 3.384, 2.992], [-5.077, 6.769, 2.992], [1.692, 6.769, 2.992], [-1.692, 3.384, 2.992], [-0.001, 3.384, 4.188], [-0.001, 6.767, 4.187], [-3.384, 3.382, 4.187], [-3.386, 6.768, 4.188], [-3.385, 10.152, 4.188], [0.0, 5.077, 5.385], [-3.385, 1.688, 5.382], [-3.385, 5.074, 5.382], [-3.386, 8.461, 5.386], [-0.0, 1.693, 5.382], [-1.693, 1.684, 6.575], [-5.077, 5.074, 6.577], [-1.694, 5.079, 6.577], [-1.693, 8.463, 6.579], [1.691, 5.07, 6.584], [-1.697, 3.379, 7.758], [-1.7, 6.775, 7.775], [-5.083, 3.388, 7.777], [-5.067, 6.76, 7.779], [1.697, 6.763, 7.78], [-0.006, 3.346, 8.94], [-3.386, 3.412, 8.954], [-0.006, 6.772, 8.959], [-3.384, 10.132, 8.993], [-3.376, 6.78, 8.997], [-0.002, 5.037, 10.1], [-3.403, 1.735, 10.138], [-0.01, 1.665, 10.176], [-3.367, 5.093, 10.189], [-3.378, 8.454, 10.243], [-1.731, 1.694, 11.342], [1.631, 5.046, 11.352], [-1.636, 5.053, 11.346], [-5.08, 5.085, 11.355], [-1.656, 8.495, 11.439], [1.282, 6.759, 12.436], [1.614, 3.364, 12.546], [-1.247, 6.736, 12.54], [-1.663, 3.363, 12.562], [-5.001, 3.459, 12.611], [-3.256, 3.622, 14.292], [-0.046, 3.205, 14.322], [-3.763, 6.567, 14.467], [-6.052, 4.005, 14.71], [-1.046, 5.686, 14.764], [1.54, 6.694, 14.766], [-1.62, 8.272, 14.92], [2.183, 4.823, 15.24], [-1.792, 3.962, 16.647], [-5.13, 5.718, 16.607], [0.724, 4.791, 16.721], [-0.828, 1.528, 16.733], [-3.467, 9.077, 16.828], [-4.313, 3.237, 16.804], [-0.005, 7.431, 16.805], [-2.584, 6.528, 16.868], [-5.982, 4.046, 18.87], [-0.904, 5.714, 18.868], [-3.442, 4.869, 18.788], [1.632, 6.57, 18.799], [-1.752, 8.269, 18.866], [-0.06, 3.187, 18.785], [-2.591, 2.341, 18.749], [-4.299, 7.396, 18.831], [-1.746, 4.043, 20.84], [-3.444, 9.126, 20.854], [-2.59, 6.58, 20.875], [-0.911, 1.525, 20.829], [-4.269, 3.206, 20.843], [0.796, 4.89, 20.84], [-5.128, 5.744, 20.864], [-0.047, 7.43, 20.866], [-4.29, 7.412, 22.86], [-2.598, 2.366, 22.857], [-1.736, 8.301, 22.905], [-0.063, 3.21, 22.895], [-3.425, 4.892, 22.905], [1.639, 6.572, 22.886], [-0.885, 5.735, 22.891], [-5.968, 4.075, 22.857]]}, "structure_relaxed_in_r2scan": {"lattice_angstrom": [[3.384, 6.769, 0.0], [-6.769, 3.384, 0.0], [-0.073, 0.661, 38.413]], "species": ["Pt", "Pt", "Pt", "Cu", "Pt", "Pt", "Pt", "Cu", "Pt", "Pt", "B", "B", "Pt", "Pt", "Pt", "Pt", "Pt", "Pt", "As", "As", "As", "As", "As", "B", "B", "B", "B", "B", "As", "As", "As", "As", "As", "B", "B", "B", "B", "B", "As", "As", "As", "As", "As", "B", "B", "B", "B", "B", "As", "As", "As", "As", "As", "B", "B", "B", "B", "B", "As", "As", "As", "As", "As", "B", "B", "B", "B", "B", "As", "As", "As", "As", "As", "B", "B", "B", "B", "B", "As", "As", "As", "As", "As", "B", "B", "B", "B", "B", "As", "As", "As", "As", "As", "B", "B", "B", "B", "B", "As", "As", "As", "As", "As", "B", "B", "B", "B", "B", "As", "As", "As", "As", "As", "Pt", "Pt", "Pt", "Pt", "Pt", "Pt", "Pt", "B", "Pt", "Cu", "Pt", "Pt", "Pt", "Pt", "Cu", "Pt", "Pt", "Pt", "Pt", "Pt", "Pt", "Pt", "Pt", "Pt", "Cu", "Cu", "Pt", "Pt", "Pt", "Pt", "Pt", "Pt", "Pt", "Pt", "Pt", "Pt", "Pt", "Pt", "Pt", "Pt"], "cartesian_positions_angstrom": [[-3.383, 8.47, -13.609], [-2.552, 5.918, -13.557], [-0.819, 0.865, -13.558], [0.007, 6.773, -13.516], [-4.246, 2.642, -13.512], [0.86, 4.12, -13.514], [-1.695, 3.384, -13.45], [-5.067, 5.076, -13.399], [-1.735, 7.802, -11.596], [1.735, 5.735, -11.609], [-0.742, 0.797, -11.515], [-2.642, 5.971, -11.512], [-2.584, 1.712, -11.33], [-0.799, 5.061, -11.324], [0.199, 2.624, -11.265], [-3.584, 4.147, -11.262], [-4.153, 6.845, -10.451], [-6.002, 3.315, -10.452], [0.058, 8.03, -9.012], [-0.057, 5.506, -9.01], [-3.46, 5.047, -8.955], [0.074, 1.724, -8.952], [-3.383, 8.465, -8.891], [-1.717, 5.131, -7.816], [-1.668, 1.636, -7.816], [-1.653, 8.4, -7.781], [1.654, 5.136, -7.781], [-5.077, 5.076, -7.718], [-1.693, 3.384, -6.653], [-5.064, 3.354, -6.58], [1.68, 3.414, -6.58], [-1.711, 6.76, -6.536], [1.711, 6.776, -6.536], [0.0, 6.768, -5.361], [-3.369, 3.379, -5.404], [-3.404, 6.789, -5.363], [-6.748, 3.364, -5.363], [-0.016, 3.389, -5.405], [-3.381, 1.697, -4.186], [-3.387, 5.074, -4.195], [-3.384, 8.461, -4.167], [0.002, 1.695, -4.196], [-0.004, 5.071, -4.186], [1.692, 5.077, -2.992], [-1.692, 1.692, -2.992], [-1.692, 5.077, -2.992], [-1.692, 8.461, -2.992], [-5.077, 5.077, -2.992], [1.692, 6.769, -1.795], [-1.692, 3.384, -1.795], [-1.692, 6.769, -1.795], [-5.077, 3.384, -1.795], [1.692, 3.384, -1.795], [-3.384, 6.769, -0.598], [-6.769, 3.384, -0.598], [0.0, 3.384, -0.598], [0.0, 6.769, -0.598], [-3.384, 3.384, -0.598], [-3.384, 8.461, 0.598], [0.0, 1.692, 0.598], [0.0, 5.077, 0.598], [-3.384, 1.692, 0.598], [-3.384, 5.077, 0.598], [-1.692, 5.077, 1.795], [-1.692, 8.461, 1.795], [-5.077, 5.077, 1.795], [1.692, 5.077, 1.795], [-1.692, 1.692, 1.795], [-1.692, 6.769, 2.992], [-5.077, 3.384, 2.992], [-5.077, 6.769, 2.992], [1.692, 6.769, 2.992], [-1.692, 3.384, 2.992], [-0.0, 3.385, 4.187], [-0.0, 6.767, 4.186], [-3.383, 3.382, 4.186], [-3.385, 6.767, 4.188], [-3.384, 10.153, 4.188], [0.001, 5.077, 5.384], [-3.387, 1.687, 5.383], [-3.384, 5.072, 5.382], [-3.385, 8.46, 5.385], [0.001, 1.693, 5.381], [-1.692, 1.684, 6.573], [-5.075, 5.074, 6.577], [-1.692, 5.078, 6.576], [-1.694, 8.463, 6.582], [1.692, 5.07, 6.584], [-1.693, 3.377, 7.758], [-1.695, 6.773, 7.777], [-5.084, 3.388, 7.78], [-5.065, 6.758, 7.779], [1.695, 6.763, 7.781], [-0.002, 3.343, 8.941], [-3.383, 3.412, 8.953], [-0.004, 6.771, 8.962], [-3.387, 10.131, 8.994], [-3.373, 6.779, 8.996], [0.001, 5.031, 10.101], [-3.398, 1.735, 10.137], [-0.006, 1.664, 10.179], [-3.363, 5.09, 10.184], [-3.379, 8.452, 10.241], [-1.726, 1.699, 11.348], [1.634, 5.044, 11.364], [-1.633, 5.053, 11.345], [-5.07, 5.075, 11.364], [-1.657, 8.489, 11.44], [1.275, 6.76, 12.434], [1.623, 3.356, 12.554], [-1.255, 6.735, 12.532], [-1.662, 3.371, 12.554], [-4.984, 3.44, 12.627], [-3.252, 3.591, 14.302], [-0.047, 3.215, 14.303], [-3.752, 6.555, 14.474], [-6.068, 4.007, 14.704], [-1.036, 5.705, 14.744], [1.55, 6.68, 14.778], [-1.637, 8.28, 14.959], [2.193, 4.8, 15.266], [-1.812, 3.978, 16.636], [-5.103, 5.743, 16.663], [0.713, 4.803, 16.71], [-0.812, 1.567, 16.722], [-3.48, 9.092, 16.831], [-4.317, 3.255, 16.822], [0.0, 7.444, 16.832], [-2.569, 6.547, 16.868], [-5.987, 4.068, 18.86], [-0.897, 5.729, 18.846], [-3.43, 4.884, 18.782], [1.627, 6.583, 18.79], [-1.75, 8.29, 18.846], [-0.061, 3.206, 18.766], [-2.579, 2.352, 18.767], [-4.302, 7.414, 18.842], [-1.752, 4.049, 20.826], [-3.452, 9.129, 20.835], [-2.587, 6.579, 20.847], [-0.912, 1.531, 20.82], [-4.283, 3.207, 20.822], [0.782, 4.89, 20.828], [-5.13, 5.745, 20.855], [-0.047, 7.437, 20.842], [-4.3, 7.416, 22.831], [-2.61, 2.363, 22.831], [-1.745, 8.296, 22.868], [-0.082, 3.212, 22.876], [-3.432, 4.885, 22.882], [1.624, 6.578, 22.865], [-0.894, 5.742, 22.852], [-5.987, 4.068, 22.827]]}}], "notes_on_the_results": {"notes": ["the search could add or remove atoms at the chemical potentials given, as if from a reservoir, and the interface energy includes what that gained; had the two crystals been their only source, with pure elements left over, the same cells would give 0.55 J/m², or less if those elements reacted in turn"]}, "run_times": ["structure search with the learned potential PET-MAD (153 atoms): 689 s on 16 vCPUs (AMD EPYC).", "r²SCAN relaxation in our DFT code (153 atoms): 169 s on 16 vCPUs (AMD EPYC).", "r²SCAN single point in our DFT code (153 atoms): 1,085 s on 16 vCPUs (AMD EPYC)."]}